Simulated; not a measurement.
{"material": "amorphous Ta₅₇Nb₄₃ oxide", "family": "optical oxide films and glasses", "design": {"base": "Ta", "second": "Nb", "second_percent": 43, "third": null, "third_percent": 0, "fourth": null, "fourth_percent": 0}, "nominal_atomic_percent": {"Nb": 12.29, "O": 71.43, "Ta": 16.29}, "method": "The learned potential PET-MAD-S 1.6 cooled 6 melts of about 98 atoms (starting temperature 4000 to 4500 K) at 88 to 98 K/ps, with its pressure corrected to DFT's, to 45% of their starting temperature, and then to 300 K in a few ps. r²SCAN+rVV10 then relaxed each glass's atoms and volume at 0 K. Springs kept the hot anions from pairing. So fast a quench leaves more disorder than a real glass has, and the composition may really crystallise or unmix. VASP then calculated the cells in r²SCAN+rVV10 at one k-point, without spin. A cell counts as relaxed if no force is over 0.15 eV/Å. A learned potential proposes how the ions follow a strain or a field, and directions in which it slides are pinned. That can leave one cell's modulus a fifth too high. The moduli are Voigt's averages, an upper bound. Neighbours are counted within 1.32 times the cation's usual distance to its three nearest anions, and their means are over the cations. The mean bond length averages each kind of bond's median. The formation energy is from the elements' crystals and molecules, whose runs had their own cutoff and k-meshes, with no correction. The electrons' responses are plain r²SCAN's. The spectrum is of independent electrons on a finer mesh, with the empty bands raised by HSE06's shift. Tauc's line is fitted where α is 30,000 to 200,000 per cm, and no gap is given where it ends well below the cells' lowest transitions. The index is at 633 nm, from ε∞ in a finite field, with that spectrum's dispersion.", "check_against_measurements": {"summary": "Against measurements on dense films and bulk glasses of oxides and oxynitrides, this method's mean error, and its root-mean-square error in a change, were: density 1% low and 5% (45 cases); Young's modulus 18% low and 21% (29 cases); index 1% high and 3% (34 cases); dielectric constant κ 3% low and 37% (76 cases); Tauc gap 13% low and 23% (31 cases, and 1 with no value). Over amorphous materials of all sorts, they were 1% high and 2% for 50 bond lengths, and 1% high and 13% for 53 coordination numbers. No formation energy or thermal conductivity was compared.", "properties": {"density": {"bar": "met", "least_change_taken_as_resolved": "12%"}, "Young's modulus": {"bar": "missed, with an error in a change of 21% (23% among films), against a bar of 11% and 64% for predicting no change", "least_change_taken_as_resolved": "26%"}, "refractive index": {"bar": "missed, with an error in a change of 4.1% among films, against a bar of 3.5% and 19% for predicting no change", "least_change_taken_as_resolved": "7%"}, "dielectric constant κ": {"bar": "missed, with an error in a change of 37% (45% among films), against a bar of 15% and 90% for predicting no change", "least_change_taken_as_resolved": "57%"}, "Tauc gap": {"bar": "missed, with an error in a change of 23%, against a bar of 9% and 39% for predicting no change", "least_change_taken_as_resolved": "26%"}, "mean bond length": {"bar": "missed, with an error in a change of 2.7% among films, against a bar of 2% and 22% for predicting no change", "least_change_taken_as_resolved": "4%"}, "mean coordination number": {"bar": "missed, with an error in a change of 13% (15% among films), against a bar of 10% and 69% for predicting no change", "least_change_taken_as_resolved": "17%"}}}, "density_g_per_cm3": {"mean": 5.866, "standard_error": 0.111, "cells": 6}, "youngs_modulus_gpa": {"mean": 79.328, "standard_error": 6.943, "cells": 6}, "refractive_index": {"mean": 2.112, "standard_error": 0.027, "cells": 4}, "static_dielectric_constant": {"mean": 20.559, "standard_error": 0.909, "cells": 4}, "tauc_gap_ev": {"mean": 4.387, "standard_error": 0.028, "cells": 4}, "mean_coordination": {"mean": 5.506, "standard_error": 0.05, "cells": 6}, "mean_bond_length_angstrom": {"mean": 1.953, "standard_error": 0.007, "cells": 6}, "formation_energy_ev_per_atom": {"mean": -2.941, "standard_error": 0.01, "cells": 6}, "reuss_lower_bound_on_youngs_modulus_gpa": 70.791, "neighbours": {"Nb": {"O": {"number": 5.486, "median_distance_angstrom": 1.953}}, "O": {"Nb": {"number": 0.94, "median_distance_angstrom": 1.953}, "Ta": {"number": 1.262, "median_distance_angstrom": 1.952}}, "Ta": {"O": {"number": 5.521, "median_distance_angstrom": 1.952}}}, "spectrum": {"note": "Near and below the gap it includes the defect states that so fast a quench leaves.", "photon_energy_ev": [3.4, 3.9, 4.4, 4.9, 5.4, 5.9, 6.4, 6.9, 7.4], "epsilon_2": [0.0, 0.0, 0.038, 0.945, 3.137, 5.122, 5.747, 5.605, 4.943]}, "notes_on_the_results": {"remarks": ["HSE06's highest filled and lowest empty levels at Γ, which may be a defect's, lie 4.26, 4.46, 4.44, 4.48 eV apart in the cells. It puts the six levels on each side of the gap 1.05 eV further apart, on average, than r²SCAN does.", "Tauc's line is fitted to the cells' mean r²SCAN spectrum of independent electrons, raised by that much, where α is 30,000 to 200,000 cm⁻¹. α first reaches 10,000 cm⁻¹ at 4.55 eV and 100,000 cm⁻¹ at 4.95 eV.", "The cells' own indices are 2.064, 2.084, 2.188, 2.110, and those cells' mean density is 5.911 g/cm³."]}, "run_times": ["melt and quench on the learned potential PET-MAD-S 1.6 (with VASP's single points, to correct its pressure), 3 runs (98 atoms): 5,675 to 9,633 s each on 4 vCPUs (AMD EPYC).", "r²SCAN+rVV10 relaxation in VASP, 6 runs (98 atoms): 433 to 1,427 s each on 16 vCPUs (AMD EPYC, Intel Xeon).", "r²SCAN response to a field in VASP, 4 runs (98 atoms): 1,511 to 3,569 s each on 16 vCPUs (AMD EPYC, Intel Xeon).", "r²SCAN response to a field in VASP (again, by damped steps, as the Born charges had missed their sum rule), 2 runs (98 atoms): 3,010 to 7,017 s each on 16 vCPUs (AMD EPYC, Intel Xeon).", "r²SCAN+rVV10 force constants in VASP, 4 runs (98 atoms): 522 to 755 s each on 16 vCPUs (AMD EPYC, Intel Xeon).", "r²SCAN+rVV10 elastic constants in VASP, 6 runs (98 atoms): 899 to 1,463 s each on 16 vCPUs (AMD EPYC, Intel Xeon).", "HSE06 levels in VASP, 4 runs (98 atoms): 209 to 426 s each on 16 vCPUs (AMD EPYC, Intel Xeon).", "r²SCAN optical spectrum in VASP, 4 runs (98 atoms): 503 to 1,231 s each on 16 vCPUs (AMD EPYC, Intel Xeon).", "melt and quench on the learned potential PET-MAD-S 1.6, 3 runs (98 atoms): 8,125 to 10,199 s each on 4 vCPUs (AMD EPYC)."]}